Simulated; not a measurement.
{"formula": "W2Fe3Ir4", "space_group": "C2/m", "property": "magnetic ground state among collinear orders", "method": {"name": "r²SCAN", "program": "dft", "known_error": "On metals of V to Ni other than oxides and halides in our tests, it told rightly whether a magnet has a net moment or is an antiferromagnet in 82 of 96, made strong magnets' net moments 14% too large on average, and gave moments to 13 of 22 that have no magnetic order. Its competing phases and elements may have used any of our builds. Put on one zero, their energies agreed within 0.13 meV per atom in nine of ten, but about one magnetic run in fifty ended in another state."}, "notes": ["The moments are spins alone, and a site's is that within a sphere whose radius is about 0.4 of its atom's shortest bond.", "A label such as Fe1 counts that element's sites, in the structure's order.", "The values with spin–orbit coupling rest on a further run, with no atom moved and the spins started along c. All the others leave it out.", "Moments that are too large can reverse the polarisation's sign, as they do in iron.", "r²SCAN puts the magnetic metals Cr, Fe and Co too low in energy beside many of their compounds, so one that has been made can seem unstable, most of all where that element is among its competing phases.", "In our tests r²SCAN made most magnetic metals' net moments too large, a few by over half. A weak moment can be several times too large, and even a large one may not be real."], "caution": "Some of these results are doubtful; see the notes after them.", "structure": {"cell": {"a": 8.526, "b": 3.799, "c": 8.066, "beta": 107.17}, "sites": [["W", "4i", 0.3334, 0, 0.7796], ["Fe", "2a", 0, 0, 0], ["Fe", "4i", 0.3349, 0, 0.4438], ["Ir", "4i", 0.0045, 0, 0.3375], ["Ir", "4i", 0.3354, 0, 0.1117]], "relaxed_in": "r²SCAN", "starting_structure": "a calculated one from the Alexandria database"}, "values": {"magnetic_order": "ferromagnetic", "kind_of_order_is_decided_in_this_method": true, "net_moment_μB_per_formula_unit": 8.29, "magnetisation_T": 0.77, "site_moments_μB": {"W": -0.25, "Fe1": 2.83, "Fe2": 2.92, "Ir1": 0.18, "Ir2": 0.1}, "spin_polarisation_at_fermi_level_percent": -28, "with_spin_orbit": {"sizes_of_spin_moments_μB": {"W": 0.25, "Fe": 2.87, "Ir": 0.13}, "net_spin_moment_μB_per_formula_unit": 8.19}, "without_it_on_the_same_k_points": {"sizes_of_spin_moments_μB": {"W": 0.26, "Fe": 2.88, "Ir": 0.13}, "net_spin_moment_μB_per_formula_unit": 8.2}, "list_of_orders": [{"order": "parallel spins", "energy_meV_per_magnetic_atom": 0}, {"order": "spins opposed in all of the Fe2–Fe2 pairs at 2.70 Å and none of the Fe1–Fe2 pairs at 3.87 Å", "energy_meV_per_magnetic_atom": 25}, {"order": "spins opposed in 2/3 of the Fe2–Fe2 pairs at 2.70 Å and all of the Fe1–Fe2 pairs at 3.87 Å", "energy_meV_per_magnetic_atom": 42}]}, "ground_state": {"method": "r²SCAN", "program": "dft", "energy_above_hull_meV_per_atom": 102}, "notes_on_the_results": {"notes": ["By their coarse meshes of k-points, the list's energies can be several meV off.", "The polarisation is averaged over about 0.1 eV, and is negative since it favours the minority spin.", "The opposed moments on W are too small to count in the order's name, and over 0.5 μB they would make it ferrimagnetic.", "This is the lowest state found from 16 collinear starts. The list's distances and energies, per Fe, are from rougher runs with fewer k-points, on the structure relaxed from parallel spins. With the two compared states relaxed and with the full k-points, the best other state lies 16.7 meV per Fe higher. The list leaves out further states, from +48 up."]}}